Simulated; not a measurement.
{"formula": "TlCu2MnTe4", "space_group": "I-42m", "property": "band gap", "method": {"name": "HSE06, without phonons or spin–orbit coupling", "program": "dft", "known_error": "In our tests HSE06 left no gap in two magnets that are measured to have one of about 1 eV or more."}, "notes": ["The calculation keeps the crystal's symmetry, so it could miss a gap that needs orbitals or charges to order, or atoms to pair.", "The remaining notes are on the crystal's structure and ground state.", "r²SCAN+rVV10 can give a metal moments that are too large, or that the real one lacks, and can choose the wrong order."], "caution": "The crystal's structure or ground state is in some doubt; see the notes after the results.", "values": {"band_gap_eV": 0.0}, "structure": {"cell": {"a": 6.14, "c": 12.263}, "sites": [["Tl", "2a", 0, 0, 0], ["Cu", "4d", 0, 0.5, 0.25], ["Mn", "2b", 0, 0, 0.5], ["Te", "8i", 0.2344, 0.2344, 0.3596]], "relaxed_in": "r²SCAN+rVV10", "starting_structure": "a calculated one from the Alexandria database"}, "ground_state": {"method": "r²SCAN+rVV10", "program": "dft", "energy_above_hull_meV_per_atom": 62, "band_gap_eV": 0.0, "band_gap_with_spin_orbit_eV": 0.0, "magnetic_order": "ferromagnetic"}, "notes_on_the_results": {"notes": ["It isn't counted as a half-metal in HSE06: the minority spin has a gap of 0.84 eV, but the Fermi level lies at or beyond its lower edge.", "The remaining notes are on the crystal's structure and ground state.", "The Mn ions lie on a symmetry axis and, by a rough count from the net moment, may have their d level partly filled. Uniform strains that split it led to no clearly lower state, but no run started from a Jahn–Teller distortion that alternates from ion to ion. So r²SCAN+rVV10 could have missed a gap that needs such a distortion, or an order of the orbitals or charges."]}, "run_times": {"this_property": ["HSE06 single point with band energies, 2 runs (8 atoms, 75 k-points, bands at 6 k-points, spin-polarised): 54 s to 3.1 min each on 16 vCPUs (Intel Xeon).", "PBEsol+U single point, 2 runs (8 atoms, 16 k-points, spin-polarised): 5 s each on 4 vCPUs (AMD EPYC).", "PBEsol+U search for the lowest filling of the orbitals (8 atoms, 16 k-points, spin-polarised, light settings): 4 s on 4 vCPUs (AMD EPYC).", "Together these used 65 vCPU-minutes."]}}